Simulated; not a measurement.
{"formula": "SrMn4Sb12", "space_group": "Im-3", "property": "relaxed structure and formation energy", "method": {"name": "r²SCAN", "program": "dft", "known_error": "On magnetic metals in our tests, it missed measured formation enthalpies by 0.08 eV per atom and volumes by 2% on average. Its competing phases and elements may have used any of our builds. Put on one zero, their energies agreed within 0.13 meV per atom in nine of ten, but about one magnetic run in fifty ended in another state."}, "notes": ["A learned potential took the relaxation's first steps, and DFT finished it. No distortion of lower symmetry was looked for, except any that an order of spins or orbitals brings, so the crystal may be unstable against one.", "The values with spin–orbit coupling rest on a further run, with no atom moved and the spins started along c. All the others leave it out.", "The hull is built from a list of measured and predicted phases of these elements, in the same method. Most of those were relaxed by a learned potential and then loosely by DFT, which in a few left the potential's cell as it was.", "In our tests the cohesive energies of 22 transition metals missed by 0.4 eV per atom on average, and a compound carries its elements' errors in proportion.", "The states at the Fermi level are averaged over about 0.1 eV.", "Our list of phases has no other structure of this formula, so none was compared.", "r²SCAN can give a metal moments that are too large, or that the real one lacks, and can choose the wrong order."], "caution": "Some of these results are doubtful; see the notes after them.", "structure": {"cell": {"a": 9.632}, "sites": [["Sr", "2a", 0, 0, 0], ["Mn", "8c", 0.25, 0.25, 0.25], ["Sb", "24g", 0, 0.1504, 0.3428]], "relaxed_in": "r²SCAN", "before_relaxation": {"source": "a calculated one from the Alexandria database", "space_group": "Im-3", "cell": {"a": 9.365}, "sites": [["Sr", "2a", 0, 0, 0], ["Mn", "8c", 0.25, 0.25, 0.25], ["Sb", "24g", 0, 0.1602, 0.3371]]}}, "values": {"formation_energy_eV_per_atom": -0.194, "energy_above_hull_meV_per_atom": 68, "cohesive_energy_eV_per_atom": 2.86, "band_gap_eV": 0.0, "states_at_fermi_level_per_eV_per_atom": 0.42, "unenhanced_sommerfeld_coefficient_mJ_per_K2_per_mol_of_atoms": 0.99, "density_g_per_cm3": 6.57, "volume_Å3_per_atom": 26.28, "magnetic_order": "antiferromagnetic", "kind_of_order_is_decided_in_this_method": true, "net_moment_μB_per_formula_unit": 0.0, "formation_energy_with_spin_orbit_eV_per_atom": -0.193, "band_gap_with_spin_orbit_eV": 0.0, "states_at_fermi_level_with_spin_orbit_per_eV_per_atom": 0.42, "dimensions_of_bonding": 3, "is_polar": false, "nearest_neighbours_Å": {"Mn–Sb": 2.74, "Sr–Sb": 3.61}, "neighbours": {"Sr": "12 Sb at 3.61 Å [distorted icosahedron]", "Mn": "6 Sb at 2.74 Å [octahedron, angles 85 to 95°]", "Sb": "2 Mn at 2.74 Å, 2 Sb at 2.90 and 3.03 Å and 1 Sr at 3.61 Å"}, "lowest_mixture_of_other_formulas": [{"formula": "Sb", "share_of_atoms": 0.412}, {"formula": "MnSb", "space_group": "P6_3/mmc", "share_of_atoms": 0.353, "formation_energy_eV_per_atom": -0.235, "structure_is_from": "the Materials Project"}, {"formula": "SrMnSb2", "space_group": "Pnma", "share_of_atoms": 0.235, "formation_energy_eV_per_atom": -0.764, "structure_is_from": "the Materials Project"}], "energy_above_that_mixture_meV_per_atom": 68}, "notes_on_the_results": {"notes": ["The formation energy is relative to fcc Sr (ferromagnetic in r²SCAN, unlike the real metal; the moments lower that metal by about 8 meV per Sr atom), antiferromagnetic δ-Mn (lower in r²SCAN than its usual form) and rhombohedral Sb.", "The relaxed crystal is itself among the listed phases, one built by analogy with a form of SrFe₄Sb₁₂.", "In its magnetic order, a distortion strains the crystal by up to 0.4% and shifts atoms by up to 0.03 Å, which is averaged out in the structure that is given."]}, "run_times": {"relaxation_and_ground_state": ["The learned potential PET-OMat, first guess at the structure, which DFT may not use (17 atoms): 6 s on 4 vCPUs (AMD EPYC).", "r²SCAN single point, 2 runs (17 atoms, spin-polarised): 16 s (3×3×3 k-mesh) and 24 s (108 k-points, light settings) on 4 vCPUs (AMD EPYC).", "r²SCAN single point, 8 runs (spin-polarised): from 7 s (17 atoms, 5×5×5 k-mesh, light settings) to 61 s (34 atoms, 108 k-points) on 16 vCPUs (AMD EPYC), summing to 3.0 min.", "r²SCAN relaxation, 2 runs (spin-polarised): 17 s (17 atoms, 5×5×5 k-mesh, 6 steps) and 47 s (34 atoms, 54 k-points, 5 steps) on 16 vCPUs (AMD EPYC).", "r²SCAN single point with band energies (34 atoms, 108 k-points, bands at 84 k-points, spin-polarised): 2.8 min on 16 vCPUs (AMD EPYC).", "r²SCAN single point with density of states (34 atoms, 3×3×3 k-mesh, 6×6×6 k-mesh for the density of states, spin-polarised): 51 s on 16 vCPUs (AMD EPYC).", "r²SCAN+SOC single point with density of states (34 atoms, 3×3×3 k-mesh, 6×6×6 k-mesh for the density of states): 7.2 min on 16 vCPUs (Intel Xeon).", "Together these used 4.0 vCPU-hours."]}}